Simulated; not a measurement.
{"formula": "Sc3AsSe2", "space_group": "Immm", "property": "electric field gradients and quadrupole couplings", "method": {"name": "r²SCAN", "program": "dft", "known_error": "In our tests on 74 crystals, 83 quadrupole couplings of various elements lay typically 10% from the measured ones, and within 25% four times in five, though small ones can be far off."}, "notes": ["The gradients are for atoms at rest. Vzz is the tensor's principal value of largest size. A coupling is the size of eQVzz/h, for the isotope's tabulated quadrupole moment Q (Stone, IAEA, INDC(NDS)-0833, 2021). A site's number counts its element's sites in the structure's order."], "caution": "Some of these results are doubtful; see the notes after them.", "structure": {"cell": {"a": 3.866, "b": 5.447, "c": 11.658}, "sites": [["Sc", "2a", 0, 0, 0], ["Sc", "4i", 0, 0, 0.3431], ["As", "2d", 0.5, 0, 0.5], ["Se", "4j", 0.5, 0, 0.1691]], "relaxed_in": "r²SCAN", "starting_structure": "a calculated one from the Alexandria database"}, "values": {"sites": {"Sc1": {"Vzz_1e21_V_per_m2": -2.79, "asymmetry": 0.02, "isotope": "45Sc", "quadrupole_coupling_size_MHz": 14.8, "highest_NQR_line_MHz": 3.18}, "Sc2": {"Vzz_1e21_V_per_m2": 1.06, "asymmetry": 0.25, "isotope": "45Sc", "quadrupole_coupling_size_MHz": 5.65, "highest_NQR_line_MHz": 1.2}, "As": {"Vzz_1e21_V_per_m2": 2.42, "asymmetry": 0.21, "Vzz_axis": "along b (towards a neighbouring Sc)", "isotope": "75As", "quadrupole_coupling_size_MHz": 18.2, "highest_NQR_line_MHz": 9.17}, "Se": {"Vzz_1e21_V_per_m2": -1.77, "asymmetry": 0.33}}}, "ground_state": {"method": "r²SCAN", "program": "dft", "energy_above_hull_meV_per_atom": 6, "magnetic_order": "none"}, "notes_on_the_results": {"notes": ["By Löwdin's projections, As's p orbital along the axis of Vzz holds 1.39 electrons, and the two across it 1.40 each on average. These counts move charge from anions to cations, so they compare only between sites with like neighbours, and to about 0.03 electron. In our tests an imbalance of under 0.2 electron followed the gradient poorly.", "At Sc1, Sc2 and Se, a coarser mesh of k-points may change the gradient by up to a quarter, or by 0.04 × 10²¹ V/m² where it is small."]}, "run_times": {"this_property": ["r²SCAN single point with electric field gradients (6 atoms, 3,087 k-points): 14 s on 16 vCPUs (AMD EPYC).", "r²SCAN single point with electric field gradients (6 atoms, 1,536 k-points): 22 s on 4 vCPUs (AMD EPYC).", "r²SCAN single point (6 atoms, 960 k-points): 18 s on 4 vCPUs (AMD EPYC).", "Together these used 6.4 vCPU-minutes."]}}